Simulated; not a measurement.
{"material": "amorphous Ga₂O₃", "defect": "O vacancy", "method": "These results are calculated by density functional theory, in the hybrid HSE06 unless a key names another functional. The film is modelled by 6 periodic cells, with no surface, which were chosen from 8 for a low energy and a wide gap. First the learned potential PET-MAD-S 1.6 quenched them from the melt at about 50 K/ps, with springs to keep hot anions from pairing. r²SCAN then aged each by keeping whichever of over 100 local disturbances lowered it, and r²SCAN+rVV10 relaxed it to zero stress. Plain r²SCAN then relaxed its atoms once more. Each site is a random O atom of a cell. The film only relaxes about the defect, and isn't melted or annealed with it. The search can move the defect by a bond or more, and to another place at each charge. Our plane-wave PAW DFT code relaxed each charge at fixed volume and spin, first in r²SCAN (500 eV) from distorted starts and from the neighbouring charges' structures, and then in HSE06 (450 eV) from the best of those, at the k-point (¼, ¼, ¼), with Γ too for the band edges. Spin–orbit coupling and zero-point motion are left out. Charged cells have Kumagai and Oba's correction, and vertical levels that of Gake et al., both in our own code, with the film's dielectric constants from perturbation theory in r²SCAN, at Γ in one to three of its cells.", "known_error": "In our tests, mostly on vacancies, H and main-group guests in oxides and nitrides, a site's thermodynamic level in HSE06 moved by 0.05 eV in VASP at the same structures (root mean square), by 0.2 in a cell four times as large, and by 0.2 with 60% more starts, which moved a mean of six sites by 0.1. Most hardly moved, and a few by 1 eV or more. Those starts moved HSE06's vertical levels by 0.4 eV, and formation energies in both HSE06 and r²SCAN by 0.2, apart from two sites in Si₃N₄. Where we compared them, HSE06's gaps of such cells lay from about 1.5 eV under measured ones (SiO₂ and AlN) to about 1 over (Nb₂O₅), so whether a level near an edge is in a real film's gap isn't settled.", "check_against_measurements": "In HSE06, eleven vertical levels in amorphous oxides were 0.9 eV from measured absorption, photoemission and detrapping energies (root mean square), which misses our bar of 0.6, though an absorption also has the attraction that these leave out. The error in a change was 1.2 eV, against 2.1 for predicting none. HSE06's thermodynamic levels in two silicate glasses failed against redox potentials in melts: under 80% of pairs were in order, and changes were worse than predicting none. A melt compensates each charge and these cells don't, and the errors follow the defect's charge, by about 1 eV for each unit.", "definitions": "A level is the Fermi level at which two relaxed charges are equal in energy, whatever barrier lies between them. A vertical level keeps the atoms of its first charge, and has no attraction between electron and hole. Each method's edges are its own highest filled and lowest empty levels of the same cell with nothing added. They can be tail states, and they and the film's own traps can lie on the miscoordinated atoms that a fast quench leaves. U is the level at which a charge gains an electron less that at which it loses one. It is given only at sites where every carrier is on or beside the defect, so its mean needn't be the difference of the mean levels. A carrier counts as spread if under about half of it lies in a sphere of 15 atoms' volume. So small a cell can't hold a shallow, hydrogen-like state. A state with no unpaired electron is spin-restricted. Each method has its own state of each charge, which is the lowest that it found, except that one with a spread carrier has to be 0.7 eV lower to count, and one with a carrier trapped elsewhere 0.5 eV. Charges that weren't tried can be lower, as the film itself can trap further carriers. A bond is any contact within 0.45 Å of the covalent radii's sum that no third atom bridges at over 80°. Formation energies have the Fermi level at the method's own valence edge, and exchange atoms with O₂ molecules. They leave out what the glass itself gained, where undoing the defect shows a gain. That as first relaxed is of the vacancy where it was made, with no search.", "charges_tried": ["+2", "+1", "0", "−1", "−2"], "sites": 6, "levels": [{"charges": "+2/+1", "above_valence_edge_in_hse06_ev": {"mean": 3.61, "standard_deviation": 0.61, "sites": 6}, "below_conduction_edge_in_hse06_ev": {"mean": 0.14, "standard_deviation": 0.61, "sites": 6}, "above_valence_edge_by_site_in_hse06_ev": [3.75, 4.34, 3.74, 4.02, 3.19, 2.63], "above_valence_edge_in_r2scan_ev": {"mean": 2.5, "standard_deviation": 0.54, "sites": 5}, "notes_on_hse06": ["At 2 of the 6 sites it lies above the conduction edge, so charge +1 is at best metastable."]}, {"charges": "+1/0", "above_valence_edge_in_hse06_ev": {"mean": 2.46, "standard_deviation": 0.41, "sites": 6}, "below_conduction_edge_in_hse06_ev": {"mean": 1.29, "standard_deviation": 0.44, "sites": 6}, "above_valence_edge_by_site_in_hse06_ev": [2.42, 2.82, 2.14, 3.06, 2.35, 1.99], "above_valence_edge_in_r2scan_ev": {"mean": 1.54, "standard_deviation": 0.43, "sites": 5}}, {"charges": "0/−1", "above_valence_edge_in_hse06_ev": {"mean": 4.7, "standard_deviation": 0.19, "sites": 5}, "below_conduction_edge_in_hse06_ev": {"mean": -0.94, "standard_deviation": 0.23, "sites": 5}, "above_valence_edge_by_site_in_hse06_ev": [4.63, null, 4.61, 4.59, 4.62, 5.04], "above_valence_edge_in_r2scan_ev": {"mean": 3.71, "standard_deviation": 0.18, "sites": 5}, "notes_on_hse06": ["At 5 of the 6 sites it lies above the conduction edge, so charge −1 is at best metastable.", "At 1 of the 6 sites there is no value, as a carrier is spread over the cell at charge −1."]}, {"charges": "−1/−2", "above_valence_edge_in_hse06_ev": {"mean": 3.9, "standard_deviation": 0.43, "sites": 5}, "below_conduction_edge_in_hse06_ev": {"mean": -0.15, "standard_deviation": 0.45, "sites": 5}, "above_valence_edge_by_site_in_hse06_ev": [3.65, null, 4.12, 4.41, 4.02, 3.31], "above_valence_edge_in_r2scan_ev": {"mean": 3.03, "standard_deviation": 0.43, "sites": 5}, "notes_on_hse06": ["At 3 of the 6 sites it lies above the conduction edge, so charge −2 is at best metastable.", "At 2 of the 6 sites neither charge is the lowest anywhere in the gap.", "At 1 of the 6 sites there is no value, as a carrier is spread over the cell at charge −1 and −2."]}, {"charges": "+2/0", "above_valence_edge_in_hse06_ev": {"mean": 3.04, "standard_deviation": 0.48, "sites": 6}, "below_conduction_edge_in_hse06_ev": {"mean": 0.71, "standard_deviation": 0.49, "sites": 6}, "above_valence_edge_by_site_in_hse06_ev": [3.08, 3.58, 2.94, 3.54, 2.77, 2.31], "above_valence_edge_in_r2scan_ev": {"mean": 2.12, "standard_deviation": 0.48, "sites": 6}}, {"charges": "0/−2", "above_valence_edge_in_hse06_ev": {"mean": 4.3, "standard_deviation": 0.15, "sites": 5}, "below_conduction_edge_in_hse06_ev": {"mean": -0.54, "standard_deviation": 0.2, "sites": 5}, "above_valence_edge_by_site_in_hse06_ev": [4.14, null, 4.37, 4.5, 4.32, 4.17], "above_valence_edge_in_r2scan_ev": {"mean": 3.37, "standard_deviation": 0.16, "sites": 5}, "notes_on_hse06": ["At 5 of the 6 sites it lies above the conduction edge, so charge −2 is at best metastable.", "At 1 of the 6 sites there is no value, as a carrier is spread over the cell at charge −2."]}], "vertical_levels": [{"from_charge": "+1", "to_charge": "+2", "above_valence_edge_in_hse06_ev": {"mean": 1.68, "standard_deviation": 0.67, "sites": 6}, "below_conduction_edge_in_hse06_ev": {"mean": 2.07, "standard_deviation": 0.62, "sites": 6}, "above_valence_edge_by_site_in_hse06_ev": [2.31, 1.59, 2.53, 1.68, 1.18, 0.77]}, {"from_charge": "+1", "to_charge": "0", "above_valence_edge_in_hse06_ev": {"mean": 3.81, "standard_deviation": 0.29, "sites": 4}, "below_conduction_edge_in_hse06_ev": {"mean": -0.1, "standard_deviation": 0.31, "sites": 4}, "above_valence_edge_by_site_in_hse06_ev": [null, 3.87, null, 4.19, 3.67, 3.51], "notes_on_hse06": ["At 2 of the 6 sites there is no value, as a carrier lay away from the defect, the orbital nearest the gap wasn't the defect's, the changed state wasn't found on it, or a calculation failed. The mean leaves such sites out.", "At 2 of the 6 sites it lies within the conduction band."]}, {"from_charge": "0", "to_charge": "+1", "above_valence_edge_in_hse06_ev": {"mean": 0.77, "standard_deviation": 0.63, "sites": 6}, "below_conduction_edge_in_hse06_ev": {"mean": 2.98, "standard_deviation": 0.67, "sites": 6}, "above_valence_edge_by_site_in_hse06_ev": [0.23, 1.45, 0.21, 1.58, 0.85, 0.3]}, {"from_charge": "−1", "to_charge": "0", "above_valence_edge_in_hse06_ev": {"mean": 2.69, "standard_deviation": 0.41, "sites": 5}, "below_conduction_edge_in_hse06_ev": {"mean": 1.07, "standard_deviation": 0.45, "sites": 5}, "above_valence_edge_by_site_in_hse06_ev": [2.3, null, 2.68, 3.04, 3.16, 2.27], "notes_on_hse06": ["At 1 of the 6 sites there is no value, as a carrier lay away from the defect, the orbital nearest the gap wasn't the defect's, the changed state wasn't found on it, or a calculation failed. The mean leaves such sites out."]}, {"from_charge": "−1", "to_charge": "−2", "above_valence_edge_in_hse06_ev": {"mean": 4.87, "standard_deviation": 0.13, "sites": 2}, "below_conduction_edge_in_hse06_ev": {"mean": -1.04, "standard_deviation": 0.19, "sites": 2}, "above_valence_edge_by_site_in_hse06_ev": [4.77, null, 4.96, null, null, null], "notes_on_hse06": ["At 2 of the 6 sites it lies within the conduction band.", "At 4 of the 6 sites there is no value, as a carrier lay away from the defect, the orbital nearest the gap wasn't the defect's, the changed state wasn't found on it, or a calculation failed. The mean leaves such sites out."]}, {"from_charge": "−2", "to_charge": "−1", "above_valence_edge_in_hse06_ev": {"mean": 2.79, "standard_deviation": 0.35, "sites": 4}, "below_conduction_edge_in_hse06_ev": {"mean": 0.98, "standard_deviation": 0.39, "sites": 4}, "above_valence_edge_by_site_in_hse06_ev": [2.56, null, 3.09, 3.09, 2.43, null], "notes_on_hse06": ["At 2 of the 6 sites there is no value, as a carrier lay away from the defect, the orbital nearest the gap wasn't the defect's, the changed state wasn't found on it, or a calculation failed. The mean leaves such sites out."]}], "u_by_charge_in_hse06_ev": {"+1": {"mean": -1.15, "standard_deviation": 0.39, "sites": 6}, "0": {"mean": 2.31, "standard_deviation": 0.55, "sites": 5}, "−1": {"mean": -0.79, "standard_deviation": 0.59, "sites": 5}}, "neutral_formation_energy_as_first_relaxed_in_hse06_ev": {"mean": 4.09, "standard_deviation": 0.35, "sites": 6}, "neutral_formation_energy_as_first_relaxed_in_r2scan_ev": {"mean": 4.24, "standard_deviation": 0.36, "sites": 6}, "states_in_hse06": [{"charge": "+2", "sites_where_it_is_the_lowest_of_the_charges_tried_somewhere_in_the_gap": 6, "sites_by_unpaired_electrons": {"0": 6}, "formation_energy_in_hse06_ev": {"mean": -2.51, "standard_deviation": 0.9, "sites": 6}, "formation_energy_in_r2scan_ev": {"mean": -0.51, "standard_deviation": 0.9, "sites": 6}}, {"charge": "+1", "sites_by_where_its_carriers_lie": {"on or beside the defect": 6}, "sites_where_it_is_the_lowest_of_the_charges_tried_somewhere_in_the_gap": 0, "sites_by_unpaired_electrons": {"1": 6}, "sites_by_element_with_most_spin": {"Ga": 6}, "formation_energy_in_hse06_ev": {"mean": 1.11, "standard_deviation": 0.48, "sites": 6}, "formation_energy_in_r2scan_ev": {"mean": 2.16, "standard_deviation": 0.55, "sites": 5}}, {"charge": "0", "sites_by_where_its_carriers_lie": {"on or beside the defect": 6}, "sites_where_it_is_the_lowest_of_the_charges_tried_somewhere_in_the_gap": 6, "sites_by_unpaired_electrons": {"0": 6}, "formation_energy_in_hse06_ev": {"mean": 3.57, "standard_deviation": 0.45, "sites": 6}, "formation_energy_in_r2scan_ev": {"mean": 3.74, "standard_deviation": 0.45, "sites": 6}}, {"charge": "−1", "sites_by_where_its_carriers_lie": {"on or beside the defect": 5, "some spread over the cell": 1}, "sites_where_it_is_the_lowest_of_the_charges_tried_somewhere_in_the_gap": 0, "sites_by_unpaired_electrons": {"1": 5}, "sites_by_element_with_most_spin": {"Ga": 5}, "formation_energy_in_hse06_ev": {"mean": 8.21, "standard_deviation": 0.39, "sites": 5}, "formation_energy_in_r2scan_ev": {"mean": 7.4, "standard_deviation": 0.36, "sites": 5}}, {"charge": "−2", "sites_by_where_its_carriers_lie": {"on or beside the defect": 5, "some spread over the cell": 1}, "sites_where_it_is_the_lowest_of_the_charges_tried_somewhere_in_the_gap": 0, "sites_by_unpaired_electrons": {"0": 5}, "formation_energy_in_hse06_ev": {"mean": 12.11, "standard_deviation": 0.68, "sites": 5}, "formation_energy_in_r2scan_ev": {"mean": 10.43, "standard_deviation": 0.67, "sites": 5}}], "film": {"cells": 6, "atoms_in_a_cell": {"Ga": 42, "O": 63}, "atoms_of_all_its_cells_by_number_of_bonds_in_r2scan": {"Ga": {"4": 111, "5": 120, "6": 21}, "O": {"2": 10, "3": 322, "4": 46}}, "density_in_r2scan_rvv10_g_per_cm3": 5.35, "static_dielectric_constant_in_r2scan": 11.3, "electronic_dielectric_constant_in_r2scan": 3.55, "gap_in_hse06_ev": 3.75, "gap_in_r2scan_ev": 2.55, "cells_found_to_trap_one_hole_stably_with_nothing_added_in_hse06": "6 of 6", "level_of_that_hole_above_valence_edge_in_hse06_ev": {"mean": 0.84, "standard_deviation": 0.19, "sites": 6}, "cells_found_to_trap_one_electron_stably_with_nothing_added_in_hse06": "0 of 6"}, "run_times": ["a batch of r²SCAN relaxations in our DFT code, 160 runs (104 to 105 atoms): 14 to 2,316 s each on 16 vCPUs (AMD EPYC).", "a batch of r²SCAN single points in our DFT code, 6 runs (105 atoms): 9 to 13 s each on 16 vCPUs (AMD EPYC).", "a batch of HSE06 relaxations in our DFT code, 52 runs (2 to 105 atoms): 22 to 983 s each on 16 vCPUs (AMD EPYC).", "a batch of HSE06 single points in our DFT code, 12 runs (104 to 105 atoms): 29 to 722 s each on 16 vCPUs (AMD EPYC)."]}